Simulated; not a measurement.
{"formula": "TiNbAl", "space_group": "Pnma", "property": "optical response and colour of a metal", "method": {"name": "r²SCAN", "program": "dft", "known_error": "In our tests on 21 metals, its reflectance near 633 nm missed the measured one by 4 percentage points in the median, but by 19 to 28 in copper, TiN and AuAl₂, and in an earlier test by 38 in VN."}, "notes": ["The spectrum is that of independent particles, without local fields or spin–orbit coupling. The free electrons' damping isn't calculated, but taken as 0.1 eV. The transitions between bands are smeared by 0.1 eV, and their lifetimes, which would smooth peaks and dips, are left out.", "A reflectance is a flat surface's at normal incidence, and the colour is that of its mirror reflection in daylight. They and ε are means over polarisations. The film is free-standing and has that mean ε, and the sunlight is AM1.5G. The sphere is far smaller than the wavelength, and a value for a range is a mean over photon energy.", "The lowest plasmon is taken as the first energy at which ε₁ rises through zero with an ε₂ under 2, or under 5 if that zero is sharp. The strongest peak of energy loss can lie far higher. Over 8 eV ε₁ often grazes zero, so the plasmon can be many eV wide, and another zero could have counted. Its energy hasn't been tested against measurement."], "caution": "The crystal's structure or ground state is in some doubt; see the notes after the results.", "structure": {"cell": {"a": 5.362, "b": 4.483, "c": 8.44}, "sites": [["Ti", "4c", 0.1145, 0.25, 0.188], ["Nb", "4c", 0.1513, 0.25, 0.5258], ["Al", "4c", 0.1762, 0.25, 0.8517]], "relaxed_in": "r²SCAN", "starting_structure": "a calculated one from the Open Quantum Materials Database"}, "values": {"unscreened_plasma_energy_of_free_electrons_eV": 2.39, "least_unscreened_plasma_energy_over_polarisations_eV": 2.14, "polarisation_of_plasmon_and_onset": "along b", "lowest_plasmon_eV": 18.26, "interband_onset_eV": null, "reflectance_percent": {"450 nm": 56, "550 nm": 57, "633 nm": 57, "650 nm": 57}, "permittivity_at_633_nm": {"ε1": 3.6, "ε2": 28}, "interband_ε2": {"0.5 eV": 58, "0.75 eV": 51, "1 eV": 42, "1.25 eV": 36, "1.5 eV": 30, "2 eV": 27, "3 eV": 20, "5 eV": 7.3}, "colour_CIELAB": {"L*": 80, "a*": 0, "b*": 1, "C*": 1}, "sunlight_absorbed_by_an_opaque_piece_percent": 41, "daylight_through_a_10_nm_film_percent": 17, "width_of_hyperbolic_range_eV": 0.0, "absorption_of_a_small_sphere_in_water_um2_per_um3": {"400 to 700 nm": 11, "700 to 1350 nm": 4.0}, "mean_interband_ε2_from_800_to_2500_nm": 42}, "ground_state": {"method": "r²SCAN", "program": "dft", "energy_above_hull_meV_per_atom": 64, "magnetic_order": "none"}, "notes_on_the_results": {"notes": ["The free electrons' plasma energy is 2.39 eV (2.4 along a, 2.6 along b and 2.1 along c). The plasmon is given for light polarised along b, where the crystal conducts best. That polarisation's ε₁ first rises through zero at 0.47 eV, but with an ε₂ of 60 that is too damped to count as a plasmon. The lowest zero that is sharp, or has little loss, is the plasmon at 18.26 eV.", "For light polarised along b, the ε₂ of the transitions between bands is already over 1 at 0.3 eV, the lowest energy that is looked at, so no onset is given. A clear window, in which it stays under 1 just above the plasmon, is looked for only where the plasmon lies under 5 eV.", "At 633 nm, by axis, ε is −0.12 + 28i along a, 3.7 + 27i along b and 7.1 + 28i along c. Depending on the polarisation, it reflects 59% along a, 56% along b and 56% along c, a contrast of 4 points by the unrounded values.", "The absorption of a small sphere of it in water has no strong, clear peak between 0.5 and 5 eV, but rises to 72 μm² per μm³ by 5 eV. The sphere's plasmon needs ε₁ near −3.5 and a small ε₂.", "From 1.95 eV to 2.80 eV, ε₁ is negative for one polarisation and positive for another, and that is the widest of several such stretches. But to count as hyperbolic it has to be larger in size than ε₂ in both, and no such range is 0.05 eV wide. Within that stretch it comes nearest at 2.17 eV, where ε is −4.5 + 26i along a, 4.4 + 25i along b and 4.7 + 27i along c.", "The remaining notes are on the crystal's structure and ground state.", "The crystal lies 64 meV per atom above another structure of this formula, one built by analogy with a form of TiNbGa, in space group P6_3/mmc."]}, "run_times": {"this_property": ["r²SCAN single point with independent-particle optics (12 atoms, 320 k-points, 160-point k-mesh for the optics, 159 bands, k·p interpolation between the k-points): 68 s on 4 vCPUs (AMD EPYC)."]}}